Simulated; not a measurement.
{"material": "amorphous Ba₄₀Al₃₅Hf₂₅ oxide", "nominal_atomic_percent": {"Al": 14.43, "Ba": 16.49, "Hf": 10.31, "O": 58.76}, "how_its_cells_were_made": "The learned potential PET-MAD-S 1.6 cooled 6 melts of about 97 atoms (starting temperature 4300 to 4500 K) at 95 to 98 K/ps, with its pressure corrected to DFT's, to 45% of their starting temperature, and then to 300 K in a few ps. VASP, in r²SCAN+rVV10 without spin, then relaxed each glass's atoms and volume at 0 K. Springs kept the hot anions from pairing. So fast a quench leaves more disorder than a real glass has, and the composition may really crystallise or unmix.", "cell": "Number 3 of 6. One cell's values scatter about the glass's.", "atoms_in_the_cell": {"Al": 14, "Ba": 16, "Hf": 10, "O": 57}, "structure": {"method": "A learned potential's quench, last relaxed in r²SCAN+rVV10 by our DFT code.", "cubic_cell_side_angstrom": 11.715, "positions_angstrom": {"Al": [[8.12, 9.2, 3.71], [10.12, 2.93, 4.9], [3.2, 9.7, 9.87], [0.56, 0.73, 5.63], [8.5, 1.04, 0.91], [1.23, 8.48, 0.1], [0.19, 5.42, 11.55], [9.7, 11.7, 4.01], [6.65, 5.07, 1.76], [8.46, 9.86, 9.44], [5.86, 7.51, 3.28], [9.79, 3.84, 2.09], [3.19, 10.77, 0.93], [5.71, 0.66, 2.25]], "Ba": [[11.49, 3.28, 7.87], [10.21, 6.84, 2.58], [7.84, 5.49, 6.37], [0.92, 10.2, 3.18], [0.37, 11.4, 9.47], [0.38, 1.96, 0.49], [5.63, 6.1, 9.93], [10.0, 9.27, 6.45], [4.36, 10.43, 4.57], [6.29, 9.52, 0.61], [1.36, 4.27, 3.83], [8.72, 4.03, 10.8], [5.35, 1.31, 10.24], [5.56, 9.37, 7.77], [1.9, 7.26, 8.18], [7.29, 1.31, 6.15]], "Hf": [[4.74, 2.98, 4.39], [8.74, 0.9, 9.68], [4.22, 3.53, 1.34], [4.31, 6.7, 5.47], [9.55, 7.23, 9.45], [4.21, 4.11, 7.16], [2.62, 3.52, 9.72], [9.86, 9.96, 0.86], [2.99, 0.59, 7.19], [2.61, 7.03, 2.13]], "O": [[7.58, 1.9, 8.55], [5.69, 4.13, 2.97], [8.17, 8.55, 8.32], [8.39, 4.82, 1.67], [11.53, 8.97, 0.98], [5.19, 1.8, 1.08], [1.54, 9.11, 10.25], [2.63, 8.95, 1.17], [3.57, 2.39, 6.23], [4.97, 6.03, 7.29], [8.18, 5.85, 9.1], [8.62, 8.97, 1.98], [9.59, 10.98, 8.67], [6.36, 6.81, 1.79], [5.9, 3.61, 6.01], [10.33, 11.14, 2.45], [6.17, 6.8, 4.84], [1.13, 7.05, 3.32], [10.93, 7.39, 8.09], [1.67, 11.56, 1.13], [7.32, 0.08, 1.77], [0.84, 4.29, 10.38], [9.54, 11.65, 11.59], [8.46, 10.64, 4.65], [7.14, 10.85, 9.92], [4.86, 11.63, 6.83], [3.28, 2.79, 3.05], [4.54, 11.0, 2.04], [11.24, 4.48, 1.2], [3.95, 10.71, 11.08], [9.49, 3.55, 6.38], [9.18, 1.59, 4.32], [5.77, 4.54, 0.32], [6.39, 9.15, 3.43], [9.64, 2.25, 1.47], [0.76, 0.83, 7.35], [4.58, 3.82, 9.16], [10.27, 4.22, 3.71], [0.09, 2.35, 5.13], [10.43, 1.96, 9.82], [2.17, 0.0, 5.34], [3.5, 4.89, 5.24], [4.08, 7.56, 3.45], [2.85, 10.65, 8.44], [3.51, 8.29, 6.25], [2.34, 4.64, 7.97], [11.12, 11.29, 5.02], [1.33, 6.74, 0.3], [9.22, 8.92, 10.76], [2.99, 3.01, 11.59], [10.48, 6.21, 10.89], [5.57, 1.22, 3.93], [7.72, 1.76, 11.25], [3.06, 5.2, 1.85], [4.19, 8.28, 9.6], [9.01, 7.92, 4.53], [2.59, 1.73, 8.98]]}}, "density": {"method": "The volume that VASP's r²SCAN+rVV10 gave after the learned potential's quench.", "known_error": "It was 4% from the measured density (root mean square) in 45 oxide glasses and dense films.", "g_per_cm3": 5.44}, "thermal_conductivity": {"method": "Calculated by the harmonic theory of Allen and Feldman, in r²SCAN+rVV10 without spin, by our plane-wave PAW DFT code. That relaxed the cell's atoms again at its volume, to 0.003 eV/Å, and found its force constants by perturbation theory, at 500 eV and Γ. They were interpolated to 4×4×4 wavevectors, with the long-ranged forces of the Born charges. A mode's diffusivity sums its couplings to the others by the heat flux, and we gave that sum's delta function a Gaussian's standard deviation of 1 meV, which is four spacings of the lower half of the modes. The modes have Bose–Einstein statistics, and the structure is frozen at every temperature. Anharmonicity, the long free paths of sound waves, any electrons' heat and a film's interfaces are left out.", "known_error": "It usually reads low, and it failed its check on films. For about 55 bulk oxide glasses at room temperature, it gave a median 0.8 of the measured value, and 0.65 to 1.1 for eight in ten. About a quarter of those were measured as diffusivities, which we multiplied by our own heat capacities. For 19 oxide and nitride films the median was 0.8 too, but that range was 0.5 to 1.6, and it predicted the changes between one laboratory's films no better than assuming none. In–Zn and In–Ga–Zn oxides read 0.45 to 0.75, and no oxide of Hf or Zr could be checked. Other temperatures are nearly unchecked, and the cold values can be much lower still, as Si₃N₄'s was at 100 K.", "at_300_k_w_per_m_k": 0.532, "along_x_y_and_z_at_300_k_w_per_m_k": [0.509, 0.573, 0.513], "by_temperature_w_per_m_k": {"100 K": 0.299, "150 K": 0.391, "200 K": 0.455, "250 K": 0.5, "300 K": 0.532, "400 K": 0.572, "500 K": 0.594, "600 K": 0.608}}, "dielectric_response": {"method": "Perturbation theory in r²SCAN+rVV10 by our DFT code, on a shifted 2×2×2 mesh, with the ions' part from the harmonic modes at Γ. One soft mode can dominate that part in a cell.", "known_error": "These weren't themselves checked against measurements. In 356 oxide cells both constants were a median 2% above those of a method in VASP, whose static constant erred by about 25% against measured oxides. That one was 1.6 to 1.8 times too high for five of nine films with much La or Zr, and only 0.4 to 0.6 of the four highest measured constants, those of Nb₂O₅, SrTa₂O₆, LaLuO₃ and a bismuth borate.", "electronic_dielectric_constant": 3.21, "static_dielectric_constant": 12.2, "mean_born_charges_e": {"Al": 2.56, "Ba": 2.65, "Hf": 4.24, "O": -2.12}}, "run_times": ["r²SCAN+rVV10 relaxation, perturbation theory with a field and Allen–Feldman sums in our DFT code (97 atoms): 587 s on 16 vCPUs (AMD EPYC)."]}